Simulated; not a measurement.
{"fragment": "(CH3)2NNH2", "formula": "C2H8N2", "face": "β-Mo₂N(001)", "about": "Part of a network of reactions for the thermal atomic layer deposition of Mo2N on itself. The slab was cut from the crystal at rev-vdW-DF2's lattice (a = 4.244, c = 7.987 Å), and is 10.3 Å thick, with its lowest 67% of atoms held and Mo and N outermost. In rev-vdW-DF2 it had the lowest surface energy of 12 endings with the film's own formula, of 8 low-index faces that aren't polar, each in its smallest cell. In rev-vdW-DF2's tests of this slab with Cl, CO and an adatom, a finer k-mesh than the energies' moved an energy of adsorption by up to 0.03 eV (1.3%), a wider cell (where the site was the same) by 0.01 eV (0.4%), and more held layers by 0.01 eV (0.6%), where the percentages are of those energies' mean size. In rev-vdW-DF2 3.5% of the bulk crystal's phonon modes are imaginary, down to 125i cm⁻¹, so it may distort, though this slab didn't. By that functional's static energies this ending would take up more N wherever the film is stable, so a lone fragment here binds to a face that would probably be partly covered. Vibrations are taken on a rigid slab, so by the reduced mass the stretch of a bond to one of its N, other than H's, can be a quarter or more too low. The film is taken to be this form of the crystal, though it may grow in another, or be amorphous.", "method": "Plane-wave PAW DFT. rev-vdW-DF2 made the structures and vibrations, from starts that learned potentials proposed, and r²SCAN+rVV10, optB88-vdW and RPBE are single points on those structures. optB88-vdW is close kin to rev-vdW-DF2, so their agreement shows little, and RPBE has no dispersion, so it binds large fragments too weakly. A star marks what is adsorbed. Each fragment is alone in its cell on a clean face, where a film that grows is crowded and rough. Energies are electronic, with no zero-point energy unless they say so. The slab is Mo72N36, with its lowest 72 atoms held, in a cell of 1.08 nm² by 27.5 Å, with a dipole correction. Its k-mesh is 2×2 shifted for structures and 3×3 shifted for energies, which are extrapolated from a Gaussian smearing of 0.2 eV. Each energy had a search for lower electronic states. rev-vdW-DF2's also tested for a magnet, and the other methods have spin only where it found one. Free molecules and solids were relaxed in rev-vdW-DF2 too, in cells and meshes of their own, and each method has one cutoff for them and the slab. Atoms count as bonded within 1.22 times the sum of their covalent radii plus 0.1 Å, and hollows of different stacking aren't told apart. Wavenumbers are with the slab held still, so by the reduced mass the stretch of a bond to one of its atoms is too low, by up to about half where that atom is much the lighter.", "search": "The learned potential PET-MAD relaxed 112 starts, which were made by docking it at random sites. It then tried 64 changes to the lowest. Another learned potential relaxed 144 more starts. DFT relaxed 5 of the proposed structures.", "known_errors": ["Against 9 binding energies of H, O and small molecules on Ru, Rh and Ir, derived from measurements, the mean absolute error was 0.33 eV (29% of the mean size) in rev-vdW-DF2, 0.49 (43%) in r²SCAN+rVV10, 0.33 (29%) in optB88-vdW and 0.29 (25%) in RPBE. In rev-vdW-DF2, all of them were too strong. RPBE's error is mostly that of NH₃ and two alkanes, which it binds too weakly or not at all. In rev-vdW-DF2, 7 differences between them of over 0.2 eV (0.61 on average) were 25% off, and 100% had the right sign. So rev-vdW-DF2 missed our pass mark (0.2 eV and 25%, with differences under 50% off and 85% right in sign). Trends between faces are barely tested. No measured case had a halogen, a precursor or a large ligand, or was on Mo or a compound.", "A random 75 early fragments were searched again, about three times as hard and from another seed. In rev-vdW-DF2 that found a state over 0.1 eV lower (3% of a mean formation energy) in 6 of them, by at most 0.8 eV. The larger ones among them had had about 50 to 65 starts on PET-MAD, where later ones have 112."], "adsorption_energy_eV": {"reaction": "(CH3)2NNH2(g) → (CH3)2NNH2*", "rev-vdW-DF2": -1.85, "r²SCAN+rVV10": -2.02, "optB88-vdW": -1.9, "RPBE": -0.53, "range": "1.49 eV, 95% of their mean size (0.17 eV without RPBE)", "signs": "agree"}, "formation_energy_eV": {"reaction": "2 CH4(g) + 2 NH3(g) → (CH3)2NNH2* + 3 H2(g)", "rev-vdW-DF2": 1.54, "r²SCAN+rVV10": 1.73, "optB88-vdW": 1.48, "RPBE": 3.38, "range": "1.90 eV, 93% of their mean size (0.25 eV without RPBE)", "signs": "agree"}, "desorption": {"about": "Whole, by detailed balance with an ideal gas, assuming that every collision sticks with no barrier, on 15 sites a nm². It may react sooner. The adsorbate's atoms vibrate harmonically on a rigid slab, with imaginary modes and those under 50 cm⁻¹ raised to that, which understates the entropy of what is loosely bound.", "°C": [200, 300, 400], "rev-vdW-DF2_zero_point_change_on_adsorbing_eV": 0.07, "free_energy_of_adsorption_at_10_Pa_eV": {"rev-vdW-DF2": [-0.45, -0.17, 0.1], "r²SCAN+rVV10": [-0.62, -0.35, -0.07], "optB88-vdW": [-0.49, -0.22, 0.06]}, "log10_rate_constant_per_s": {"rev-vdW-DF2": [-0.8, 2.4, 4.7], "r²SCAN+rVV10": [-2.6, 0.9, 3.4], "optB88-vdW": [-1.2, 2.1, 4.4], "range": [1.8, 1.5, 1.3]}, "unbound_at_this_structure_or_too_weakly_bound_for_a_rate_in": ["RPBE"]}, "in_rev-vdW-DF2": {"bonded": "N to 1 Mo (×2)", "bonds_to_the_slab_Å": {"N5–Mo(s)": [2.38], "N10–Mo(s)": [2.29]}, "own_bonds_Å": {"C1–N5": 1.48, "N5–C6": 1.48, "N5–N10": 1.5}, "bader_charge_e": 0.04, "bader_charges_e": {"C1": 0.27, "N5": -0.68, "C6": 0.28, "N10": -0.72}, "work_function_eV": {"clean": 4.15, "with_it": 2.97}, "d_band_centre_of_the_bonded_atoms_when_clean_eV": -0.3, "largest_move_of_a_slab_atom_Å": 0.13, "wavenumbers_cm-1": "69 103 110 192 203 289 297 357 382 423 511 529 739 900 979 1063 1076 1092 1165 1190 1288 1367 1396 1415 1421 1430 1443 1544 2869 2890 2930 2986 3027 3035 3267 3353", "poses_and_their_eV_above_it_on_the_structures_mesh": [["N to 1 Mo (×2)", 0.0], ["N to 1 Mo (×2)", 0.04], ["N to 1 Mo", 0.34]], "structure_Å": "C1 0.00 0.00 2.62; H2 -1.09 -0.17 2.61; H3 0.38 -0.04 3.66; H4 0.49 -0.78 2.01; N5 0.27 1.32 2.01; C6 -0.25 2.38 2.89; H7 0.18 2.30 3.91; H8 0.00 3.36 2.45; H9 -1.34 2.29 2.94; N10 1.75 1.47 1.87; H11 1.99 2.43 2.18; H12 2.22 0.81 2.52; Mo(s) -0.50 1.49 -0.23; Mo(s) 2.39 1.49 -0.32"}, "run_times": ["a search for a fragment's poses with the learned potential PET-MAD (120 atoms): 803 s on 16 vCPUs (AMD EPYC).", "relaxations with a learned potential, and not DFT (120 atoms): 22 s on one shared H100.", "rev-vdW-DF2 relaxation of a slab, 6 runs (108 to 120 atoms): 56 to 657 s each on 16 vCPUs (AMD EPYC, Intel Xeon).", "rev-vdW-DF2 single point on a slab, with a search for lower electronic states, 3 runs (108 to 120 atoms): 31 to 1,487 s each on 16 vCPUs (AMD EPYC, Intel Xeon).", "r²SCAN+rVV10 single point on a slab, with a search for lower electronic states, 2 runs (108 to 120 atoms): 227 to 291 s each on 16 vCPUs (AMD EPYC).", "optB88-vdW single point on a slab, with a search for lower electronic states, 2 runs (108 to 120 atoms): 89 to 95 s each on 16 vCPUs (AMD EPYC, Intel Xeon).", "RPBE single point on a slab, with a search for lower electronic states, 2 runs (108 to 120 atoms): 83 to 122 s each on 16 vCPUs (Intel Xeon).", "rev-vdW-DF2 force constants of an adsorbate by finite differences in the DFT code, 2 runs (120 atoms): 1,062 to 2,101 s each on 16 vCPUs (Intel Xeon)."]}